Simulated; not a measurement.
{"material": "amorphous Ga₂Mg₂O₅ on GaN", "family": "amorphous insulators on GaN and silicon carbide", "design": {"channel": "GaN", "host": "Mg", "guest": "Ga", "share": 0.5, "nitrogen": 0}, "what": "band alignment of amorphous Ga₂Mg₂O₅ on GaN(0001)", "method": "The line-up is the mean of 10 stacks in r²SCAN, and the insulator's edges are the median of 6 vibrating cells in dielectric-dependent PBE0. All were quenched with the learned potential PET-MAD. The channel's edges are HSE06's, with spin–orbit coupling. The code is our DFT code, but for the channel's lattice and spin–orbit shift and the permittivity, which are VASP's. The interfaces are abrupt, with no interlayer. A stack has a gap if r²SCAN gives it over 0.3 eV at its one k-point. The others are averaged in, and the barriers are unsound if they are the majority. The optical permittivity is from r²SCAN in VASP.", "check_against_measurements": {"summary": "Barriers for holes were compared with 18 photoemission values from three groups, mostly of simple oxides on GaN. A change of insulator within one group's values was 0.63 eV off, against 1.03 eV for predicting no change, but among the metal oxides alone it was hardly better than predicting no change. Barriers for electrons failed the same check (1.6 eV off, no better than no change), and oxynitrides, the interface's own dipole and the other properties are unchecked.", "properties": {"barrier for holes": {"bar": "missed, with an error in a change of 0.63 eV, where 0.5 was allowed and predicting no change gives 1.03", "least_change_taken_as_resolved": "0.65 eV"}}, "failed": {"barrier for electrons": "an error in a change of 1.63 eV, against a bar of 0.50 and 1.60 for predicting no change"}}, "caveats": ["The hybrid's gaps of these glasses can miss those of real films by about 2 eV either way. Silica's is 9.9 eV against a measured 8.9 (Afanas'ev and Stesmans, 2000), and MgO's barriers on GaN are 2.3 eV for holes and 0.1 for electrons, against a measured 1.2 and 2.8 (Supardan and colleagues, 2019)."], "caution": "Some of these results are doubtful; see the notes after them.", "against_photoemission": "This very pair wasn't compared. In the check's Ga₂O₃ on GaN, the insulator's conduction edge over the channel's valence edge is 0.38 eV below one group's measured value, and the barrier for holes is within 0.1 eV of one group's measured value. In the check's MgO on GaN, the insulator's conduction edge over the channel's valence edge is 2.91 eV below one group's measured value, and the barrier for holes is 1.12 eV above one group's measured value. This design may miss by another amount.", "percent_of_stacks_with_a_gap": 100.0, "channel_gap_ev": 3.154, "values": {"electron_barrier_ev": 0.453, "hole_barrier_ev": 1.547, "insulator_gap_ev": 5.154, "density_g_cm3": 4.073, "optical_permittivity": 3.116}, "standard_errors_of_sampling": {"electron_barrier_ev": 0.081, "hole_barrier_ev": 0.091, "insulator_gap_ev": 0.042, "density_g_cm3": 0.037, "optical_permittivity": 0.02}, "definitions": "The barrier for holes is the channel's valence edge less the insulator's, and that for electrons is the insulator's conduction edge less the channel's. By our own rule, the glass's valence edge passes over one filled level for every 20 anions, which in oxides usually puts it 0.2 to 0.7 eV under the highest, and with nitrogen can put it further. Its conduction edge passes over up to as many empty levels that are spread over fewer than ten atoms.", "notes_on_the_results": {"known_limit": "Against 12 measured cases on GaN and SiC, ten of this method's conduction edges were within about 0.8 eV, as often high as low. MgO's was about 3 eV too low, and that of an oxide of Al and Ti 1.5 eV too high. So a change in the barrier for electrons between insulators was no better than predicting none. "}, "run_times": ["r²SCAN and HSE06 on the channel's crystal in our DFT code (4 atoms): 11 s on 16 vCPUs (Intel Xeon).", "melt, quench and vibrations of the glass with PET-MAD, 6 runs (126 atoms): 2,463 to 2,593 s each on 4 vCPUs (AMD EPYC).", "r²SCAN relaxation of the glass in our DFT code, 6 runs (126 atoms): 100 to 519 s each on 16 vCPUs (AMD EPYC).", "levels of the glass in our DFT code, once with HSE06 and twice with dielectric-dependent PBE0, 6 runs (126 atoms): 366 to 614 s each on 16 vCPUs (AMD EPYC, Intel Xeon).", "melt and quench of the insulator on the channel with PET-MAD, 10 runs (312 atoms): 720 to 2,148 s each on 16 vCPUs (AMD EPYC, Intel Xeon).", "r²SCAN relaxation of the stack in our DFT code, 10 runs (402 atoms): 338 to 691 s each on 16 vCPUs (AMD EPYC, Intel Xeon)."]}